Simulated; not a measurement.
{"formula": "BaSrPt8B2", "space_group": "P6/mmm", "property": "Bader charges", "method": {"name": "r²SCAN, with Bader's analysis of the density", "program": "our DFT code", "known_error": "In our tests on over 100 crystals, our DFT code's and VASP's mean charges of an element differed by 0.01 e in the median, and by about 0.3 e at most, in perchlorates, where our DFT code's match a calculation with all the electrons."}, "notes": ["A Bader charge is not an oxidation state: in a salt it's usually smaller, and in an alloy it also counts how the atoms share the space.", "Our own script averages the atoms' charges, and gives any maximum of the density on a bond between two like atoms of a non-metal or metalloid to those atoms.", "Electrons between the atoms, as in an electride, count as an atom's unless the density has a maximum there.", "The values leave out spin–orbit coupling."], "values": {"mean_charges_e": {"Ba": 1.3, "Sr": 1.48, "Pt": -0.42, "B": 0.3}, "mean_basin_volumes_Å3": {"Ba": 20.4, "Sr": 17.9, "Pt": 19.2, "B": 6.4}}, "structure": {"cell": {"a": 5.608, "c": 7.527}, "sites": [["Ba", "1a", 0, 0, 0], ["Sr", "1b", 0, 0, 0.5], ["Pt", "2d", "1/3", "2/3", 0.5], ["Pt", "6i", 0.5, 0, 0.1994], ["B", "2c", "1/3", "2/3", 0]], "relaxed_in": "r²SCAN", "starting_structure": "a calculated one from the Open Quantum Materials Database"}, "ground_state": {"method": "r²SCAN", "program": "our DFT code", "energy_above_hull_meV_per_atom": 59, "magnetic_order": "none"}, "notes_on_the_results": {"notes": ["The remaining notes are on the crystal's structure and ground state.", "The crystal lies 59 meV per atom above another structure of this formula, one from OQMD in space group P6/mmm too but with its atoms arranged differently."]}, "run_times": {"this_property": ["Our DFT code, r²SCAN single point with Bader charges (12 atoms, 567 k-points): 34 s on 4 vCPUs (AMD EPYC)."]}}